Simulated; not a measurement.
{"material": "LiLaBi2", "space_group": "P4/nmm (129)", "method": "Plane-wave PAW DFT in our DFT code, on a perfect, fully ordered crystal, which may really be disordered, or stable only at another pressure or temperature. The main method, r²SCAN, relaxed it at 0 K within its space group, and searched its primitive cell for a lower electronic or magnetic state. Its Fermi surface is in r²SCAN, PBEsol, LAK (the meta-GGA of Lebeda, Aschebrock and Kümmel), HSE06 and r²SCAN with spin–orbit coupling, all from that structure and any moments, with no further search. Spin–orbit coupling is left out unless it's named. The interpolated bands were cut into sheets at a row of energies, for a thermal mean at 295 K, and Chambers's formula was summed over the electrons' semiclassical orbits on them, without magnetic breakdown. Except in any section on phonons, the scattering isn't calculated. Every state is assumed to have either the same mean free path λ or the same relaxation time, whose size then cancels from the weak-field Hall coefficient. In r²SCAN, PBEsol, LAK, HSE06 and r²SCAN with spin–orbit coupling the sheets are the program's coarser ones, since the run with the usual ones failed. The Hall tensors for assumed scattering in r²SCAN, PBEsol, LAK, HSE06 and r²SCAN with spin–orbit coupling, at 295 K, and any bands' parts of them, come instead from further runs, in which our own code summed the weak-field limit of Chambers's formula over the sheets' triangles, with no orbits. Those sheets were cut at the usual accuracy.", "definitions": "The Hall tensor R is that of E = (R B) × J, and is negative for electrons. Its mean is a third of its trace. The Hall density is 1/|eR|, from that mean, and counts the carriers only for a single round pocket. ρλ is the resistivity times an equal path, and its mean is that of the mean conductivity. The Hall mobility is the size of the mean R over the mean resistivity, so in an anisotropic metal it mixes directions. It's left out where the anisotropy is extreme, or puts it above the mobility for every choice of axes. The ballistic conductance is per area of the named plane. x lies along a, y in the plane of a and b, and z at right angles to both.", "tests": "Our tests, as shares of a Hall tensor's largest component (or of 0.5e-10 m³/C, if that is more), for assumed scattering: in the main method, finer meshes and sheets moved about 4,000 metals' tensors at 0 K by a median 0.3%, about one in 100 by over 10%, and the worst by 56%. Our own sum over the triangles stands in for the orbits where the usual sheets failed, where ρλ differs over tenfold between directions, or where the tensors at 0 and 295 K lie very far apart. In PBEsol, VASP with BoltzTraP2 repeated 131 cells of up to 8 atoms within a median 2.5% for equal paths and 5% for equal times, though a tenth were over about 20% off, and the worst 73%. The finer settings moved the mean transverse magnetoresistance at 100 T nm by a median 0.3% of itself and up to 20%, where it's over 0.001%. HSE06's k-mesh is twice as coarse as the others', and neither it nor the phonons' meshes were tested.", "lab_check": "Our Hall coefficients missed their lab check, which was fixed beforehand for equal paths. In 15 nonmagnetic compounds at room temperature, two of them silicides and none an aluminide, the main method's differed from the measured ones by a median 59%, with one sign wrong, and 5 of 14 elements' signs were wrong too. For equal times the compounds' differed by 57%, with no sign wrong. With the phonons' own scattering they differed by 39%, with no sign wrong, in the 14 that gave a value. Most of the measurements are of films or were read off figures, and three doubtful ones were left out. Other studies of three of our worst misses, which we looked for only afterwards, differ from those used by up to tenfold and lie nearer to ours, so these figures may overstate our errors up to twofold.", "doubts": ["Dispersion may matter to its structure, and was left out, so any weakly bound layers or chains may lie too far apart.", "Some of these results are doubtful; see the notes after them."], "with_the_phonons'_scattering": "Its phonons weren't calculated, so its stability is unchecked too.", "Hall_coefficient_at_295_K_for_assumed_scattering_1e-10_m3_C": {"r²SCAN": {"equal_mean_free_paths": {"field along c": 5.33}, "equal_relaxation_times": {"field along a": -31.3, "field along c": 0.548, "mean": -20.7}}, "PBEsol": {"equal_mean_free_paths": {"field along a": 0.106, "field along c": 5.37, "mean": 1.86}, "equal_relaxation_times": {"field along a": -23.3, "field along c": 0.356, "mean": -15.4}}, "LAK": {"equal_mean_free_paths": {"field along a": 1.49, "field along c": 5.9, "mean": 2.96}, "equal_relaxation_times": {"field along a": -24.1, "field along c": 0.696, "mean": -15.9}}, "HSE06": {"equal_mean_free_paths": {"field along a": -18.2, "field along c": 5.46, "mean": -10.3}, "equal_relaxation_times": {"field along a": -46.0, "field along c": -0.02, "mean": -30.7}}, "r²SCAN with spin–orbit coupling": {"equal_mean_free_paths": {"field along a": -110.0, "field along c": -7.74, "mean": -76.2}, "equal_relaxation_times": {"field along a": -103.0, "field along c": -6.84, "mean": -70.8}}}, "its_mean_for_equal_paths": {"sign": "The methods disagree on its sign.", "range_across_methods_1e-10_m3_C": 79.2, "as_percent_of_their_mean_size": 430.0, "equal_times_give_the_opposite_sign_in": ["r²SCAN", "PBEsol", "LAK"]}, "from_that_mean": {"HSE06": {"sign": "as of electrons", "Hall_density_1e22_per_cm3": 0.605, "Hall_density_per_atom": 0.174, "Hall_mobility_for_each_nm_of_path_cm2_V_s": 3.33}, "r²SCAN with spin–orbit coupling": {"sign": "as of electrons", "Hall_density_1e22_per_cm3": 0.0819, "Hall_density_per_atom": 0.0235, "Hall_mobility_for_each_nm_of_path_cm2_V_s": 15.8}}, "by_band_in_r²SCAN_for_equal_paths": {"about": "The bands near the Fermi level, upwards in energy, but for those with next to no part. Two that a screw axis sticks together on a face of the zone count as one.", "bands": [{"percent_of_the_conductivity": 29.7, "part_of_the_mean_Hall_coefficient_1e-10_m3_C": 16.9}, {"percent_of_the_conductivity": 70.3, "part_of_the_mean_Hall_coefficient_1e-10_m3_C": -16.4}]}, "magnetoresistance": {"about": "The rise of the resistivity in a field, in % and to no finer than 0.001, for equal paths. It depends only on the field times the path. A mean is over fields and currents along x, y and z. These values have no lab check.", "transverse_mean": {"r²SCAN": {"100 T nm": 3.1, "1000 T nm": 72.0}, "PBEsol": {"100 T nm": 3.0, "1000 T nm": 75.0}, "LAK": {"100 T nm": 2.6, "1000 T nm": 68.0}, "HSE06": {"100 T nm": 4.7, "1000 T nm": 93.0}, "r²SCAN with spin–orbit coupling": {"100 T nm": 6.4, "1000 T nm": 110.0}}, "longitudinal_mean": {"r²SCAN": {"100 T nm": 1.8, "1000 T nm": 25.0}, "PBEsol": {"100 T nm": 1.7, "1000 T nm": 27.0}, "LAK": {"100 T nm": 1.5, "1000 T nm": 26.0}, "HSE06": {"100 T nm": 3.1, "1000 T nm": 38.0}, "r²SCAN with spin–orbit coupling": {"100 T nm": 4.3, "1000 T nm": 47.0}}, "in_r²SCAN_at_100_T_nm": {"field along x": {"current along x": 1.5, "current along y": 2.0, "current along z": 4.0}, "field along y": {"current along x": 2.0, "current along y": 1.5, "current along z": 4.0}, "field along z": {"current along x": 3.4, "current along y": 3.4, "current along z": 2.4}}}, "Fermi_surface": {"r²SCAN": {"rho_lambda_1e-16_ohm_m2": {"along a": 19.8, "along c": 139.0, "mean": 27.7}, "mean_speed_1e5_m_s": 9.49, "ballistic_conductance_1e15_S_m2": {"(001)": 0.0898, "(100)": 0.352, "(110)": 0.309, "(101)": 0.329, "(111)": 0.299}}, "PBEsol": {"rho_lambda_1e-16_ohm_m2": {"along a": 18.3, "along c": 119.0, "mean": 25.4}, "mean_speed_1e5_m_s": 8.49, "ballistic_conductance_1e15_S_m2": {"(001)": 0.105, "(100)": 0.38, "(110)": 0.337, "(101)": 0.356, "(111)": 0.326}}, "LAK": {"rho_lambda_1e-16_ohm_m2": {"along a": 18.3, "along c": 129.0, "mean": 25.6}, "mean_speed_1e5_m_s": 9.46, "ballistic_conductance_1e15_S_m2": {"(001)": 0.0988, "(100)": 0.38, "(110)": 0.334, "(101)": 0.355, "(111)": 0.323}}, "HSE06": {"rho_lambda_1e-16_ohm_m2": {"along a": 22.1, "along c": 155.0, "mean": 31.0}, "mean_speed_1e5_m_s": 10.6, "ballistic_conductance_1e15_S_m2": {"(001)": 0.0826, "(100)": 0.315, "(110)": 0.277, "(101)": 0.294, "(111)": 0.267}}, "r²SCAN with spin–orbit coupling": {"rho_lambda_1e-16_ohm_m2": {"along a": 34.2, "along c": 276.0, "mean": 48.3}, "mean_speed_1e5_m_s": 7.03, "ballistic_conductance_1e15_S_m2": {"(001)": 0.0499, "(100)": 0.204, "(110)": 0.176, "(101)": 0.19, "(111)": 0.17}}}, "at_0_K": {"Hall_coefficient_1e-10_m3_C": {"r²SCAN": {"equal_mean_free_paths": {"field along a": -8.93, "field along c": 4.77, "mean": -4.37}, "equal_relaxation_times": {"field along a": -37.9, "field along c": 0.406, "mean": -25.1}}, "r²SCAN with spin–orbit coupling": {"equal_mean_free_paths": {"field along a": -205.0, "field along c": -17.3, "mean": -143.0}, "equal_relaxation_times": {"field along a": -153.0, "field along c": -10.1, "mean": -105.0}}}, "largest_change_of_a_component_with_finer_meshes_and_sheets_in_r²SCAN": {"equal_mean_free_paths": {"1e-10_m3_C": 0.37, "percent_of_the_largest_component": 4.1}, "equal_relaxation_times": {"1e-10_m3_C": 0.21, "percent_of_the_largest_component": 0.5}}}, "copper_calculated_likewise": {"Hall_coefficient_at_295_K_1e-10_m3_C": {"with_the_phonons'_scattering": {"r²SCAN": -0.399, "PBEsol": -0.389, "RPBE": -0.477}, "equal_mean_free_paths": {"r²SCAN": -0.357, "PBEsol": -0.358, "LAK": -0.35, "HSE06": -0.375}, "equal_relaxation_times": {"r²SCAN": -0.452, "PBEsol": -0.453, "LAK": -0.444, "HSE06": -0.472}}, "transverse_magnetoresistance_at_100_T_nm_percent": {"r²SCAN": 0.027, "PBEsol": 0.027, "LAK": 0.027, "HSE06": 0.028}}, "structure_in_r²SCAN": {"conventional_cell": {"lengths_A": [4.5258, 4.5258, 11.2227], "angles_deg": [90.0, 90.0, 90.0]}, "primitive_vectors_A": [[4.5258, 0.0, 0.0], [0.0, 4.5258, 0.0], [0.0, 0.0, 11.2227]], "fractional_sites": [["Li", 0.0, 0.0, 0.0], ["Li", 0.5, 0.5, 0.0], ["La", 0.5, 0.0, 0.2592], ["La", 0.0, 0.5, 0.7408], ["Bi", 0.0, 0.0, 0.5], ["Bi", 0.5, 0.5, 0.5], ["Bi", 0.5, 0.0, 0.8413], ["Bi", 0.0, 0.5, 0.1587]]}, "notes_on_the_results": {"doubts": ["The mean Hall coefficient's sign depends on the scattering: r²SCAN's for equal paths is the opposite of that for equal times, and so may be wrong.", "In r²SCAN its bands' parts of the mean Hall coefficient for equal paths nearly cancel, so unequal scattering could change even its sign.", "In r²SCAN its ρλ differs 7-fold between directions, so a polycrystal's Hall coefficient can lie far from this mean.", "In r²SCAN the Hall tensor's terms change sharply with energy, which our row of energies may not resolve, so at 295 K it may be 10% off or more."]}, "run_times": ["r²SCAN relaxation of the crystal, with a search for lower electronic states, in our DFT code (8 atoms): 92 s on 32 vCPUs (Intel Xeon).", "r²SCAN Fermi sheets at 295 K, with their orbits in a magnetic field, in our DFT code, in which at least one calculation stopped for want of memory, 2 runs: 26 to 105 s each on 16 vCPUs (AMD EPYC, Intel Xeon).", "r²SCAN Fermi sheets at 295 K, with their orbits in a magnetic field, in our DFT code, in which at least one calculation stopped for want of memory: 81 s on 32 vCPUs (Intel Xeon).", "r²SCAN Fermi sheets at 295 K, with their orbits in a magnetic field, in our DFT code (8 atoms): 117 s on 32 vCPUs (AMD EPYC).", "r²SCAN Fermi sheets at 0 K, with their orbits in a magnetic field, in our DFT code, 2 runs (8 atoms): 39 to 58 s each on 16 vCPUs (AMD EPYC, Intel Xeon).", "PBEsol Fermi sheets at 295 K, with their orbits in a magnetic field, in our DFT code, in which at least one calculation stopped for want of memory, 2 runs: 26 to 46 s each on 16 vCPUs (AMD EPYC, Intel Xeon).", "PBEsol Fermi sheets at 295 K, with their orbits in a magnetic field, in our DFT code (8 atoms): 85 s on 32 vCPUs (AMD EPYC).", "LAK Fermi sheets at 295 K, with their orbits in a magnetic field, in our DFT code, in which at least one calculation stopped for want of memory, 2 runs: 32 to 84 s each on 16 vCPUs (AMD EPYC, Intel Xeon).", "LAK Fermi sheets at 295 K, with their orbits in a magnetic field, in our DFT code (8 atoms): 89 s on 32 vCPUs (Intel Xeon).", "HSE06 Fermi sheets at 295 K, with their orbits in a magnetic field, in our DFT code, in which at least one calculation stopped for want of memory, 2 runs: 70 to 126 s each on 16 vCPUs (Intel Xeon).", "HSE06 Fermi sheets at 295 K, with their orbits in a magnetic field, in our DFT code (8 atoms): 171 s on 32 vCPUs (Intel Xeon).", "r²SCAN with spin–orbit coupling Fermi sheets at 295 K, with their orbits in a magnetic field, in our DFT code, in which at least one calculation stopped for want of memory: 302 s on 16 vCPUs (AMD EPYC 9755).", "r²SCAN with spin–orbit coupling Fermi sheets at 295 K, with their orbits in a magnetic field, in our DFT code (8 atoms): 103 s on 16 vCPUs (AMD EPYC 9755).", "r²SCAN with spin–orbit coupling Fermi sheets at 0 K, with their orbits in a magnetic field, in our DFT code (8 atoms): 74 s on 16 vCPUs (AMD EPYC).", "r²SCAN Fermi sheets at 295 K, for the sum over their triangles, in our DFT code (8 atoms): 847 s on 16 vCPUs (Intel Xeon).", "PBEsol Fermi sheets at 295 K, for the sum over their triangles, in our DFT code (8 atoms): 277 s on 16 vCPUs (AMD EPYC).", "LAK Fermi sheets at 295 K, for the sum over their triangles, in our DFT code (8 atoms): 305 s on 16 vCPUs (AMD EPYC).", "HSE06 Fermi sheets at 295 K, for the sum over their triangles, in our DFT code (8 atoms): 863 s on 16 vCPUs (Intel Xeon).", "r²SCAN with spin–orbit coupling Fermi sheets at 295 K, for the sum over their triangles, in our DFT code (8 atoms): 600 s on 16 vCPUs (AMD EPYC)."]}